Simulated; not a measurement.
{"formula": "Na3NdEr2Se6", "space_group": "C2/m", "property": "refractive index and optical absorption", "method": {"name": "r²SCAN+rVV10 by independent particles, moved to HSE06's gap, without excitons, local fields, phonons or spin–orbit coupling", "program": "our DFT code", "known_error": "We have no test with 4f electrons held in the core, and in our tests on 54 other crystals with direct gaps over 1.2 eV, it missed the refractive index measured below the gap by 3% on average."}, "notes": ["The 4f electrons of Nd and Er are held in the core, so every transition from or to them is missing, and the real crystal can absorb light below these onsets.", "The onsets share the error of HSE06's gap. In our tests on six semiconductors with 4f electrons in the core, HSE06's gap was narrower than the measured one, mostly an edge of absorption, by 0.35 eV on average and by up to 0.6.", "Coordinates of k are in the reciprocal axes of the conventional cell.", "The remaining notes are on the crystal's structure and ground state.", "Nd and Er are calculated as trivalent, with their 4f electrons held in the core, so those moments and levels are left out. Their PAW files are pslibrary's, regenerated with an added f projector that was set by agreement with VASP.", "The gap in r²SCAN+rVV10 is usually too narrow, but the 4f levels that are left out, above all Pr's and Tb's, can really lie inside a wide gap, and make the real one narrower still."], "values": {"refractive_index_at_long_wavelengths": 2.37, "electronic_permittivity": 5.62, "refractive_index_at_589_nm": 2.53, "refractive_index_at_589_nm_by_polarisation": {"perpendicular to the ab plane": 2.4, "along b": 2.59, "along a": 2.59}, "birefringence_at_long_wavelengths": 0.135, "birefringence_at_589_nm": 0.184, "abbe_number": 11, "onset_of_direct_absorption_at_1_per_μm_eV": 3.49, "onset_above_band_gap_eV": 0.89, "onset_of_direct_absorption_at_10_per_μm_eV": 3.61, "direct_absorption_at_589_nm_per_μm": 0, "efficiency_of_an_ideal_solar_cell_0.5_μm_thick_by_direct_absorption_percent": 1.2}, "structure": {"cell": {"a": 7.148, "b": 12.384, "c": 7.272, "beta": 109.17}, "sites": [["Na", "2a", 0, 0, 0], ["Na", "4g", 0, 0.3354, 0], ["Nd", "2d", 0, 0.5, 0.5], ["Er", "4h", 0, 0.167, 0.5], ["Se", "4i", 0.2341, 0, 0.7341], ["Se", "8j", 0.25, 0.3281, 0.7336]], "relaxed_in": "r²SCAN+rVV10", "starting_structure": "a calculated one from the Alexandria database"}, "ground_state": {"method": "r²SCAN+rVV10", "program": "our DFT code", "energy_above_hull_meV_per_atom": 5, "magnetic_order_without_4f_moments": "none"}, "notes_on_the_results": {"notes": ["Every transition is moved up by 0.49 eV, which makes the least direct gap 3.10 eV, as in HSE06. The band gap in HSE06 is 2.60 eV, and without phonons nothing is absorbed between the two.", "The transition across r²SCAN+rVV10's least direct gap, at the zone-boundary point k = (0.5, 0.5, −0.5), is weak: its Kane energy 2|p|²/m is 0.03 eV, as a mean over polarisations. The first transition at that point whose mean Kane energy is 1 eV or more lies 0.43 eV higher.", "Direct absorption that is under 1 per μm, but can still matter in a thick piece, begins at the least direct gap of 3.10 eV.", "The polarisations' onsets lie close together: their spread, from where one reaches 1 per μm to where all do, is 0.08 eV.", "Up to 10 eV, the mean ε₂, smoothed by 0.1 eV, has peaks of 11 at 4.0 eV and 10 at 6.6 eV.", "Sunlight (AM1.5G) offers 5.0 mA/cm² above the band gap of 2.60 eV, of which a film 500 nm thick on a mirror, with no reflection at its front, absorbs 0.6 by direct transitions. With only the radiative loss of a perfect absorber with that gap, a film's efficiency would be 1.2%. With so indirect a gap a real film also absorbs with a phonon's help, as silicon does, and could be far more efficient."]}, "run_times": {"this_property": ["Our DFT code, HSE06 single point with band energies (12 atoms, 36 k-points, bands at 3 k-points): 5.5 min on 16 vCPUs (Intel Xeon).", "Our DFT code, r²SCAN+rVV10 single point with independent-particle optics (12 atoms, 4×4×4 k-mesh, 149 bands, k·p interpolation between the k-points): 2.6 min on 4 vCPUs (Intel Xeon).", "Our DFT code, r²SCAN+rVV10 single point with independent-particle optics (12 atoms, 4×4×4 k-mesh, 1 k-point for the optics, 40 empty bands): 49 s on 4 vCPUs (Intel Xeon).", "Together these used 1.7 vCPU-hours."]}}